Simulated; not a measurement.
{"material": "amorphous Hf₆₅Sc₃₅ oxide", "nominal_atomic_percent": {"Hf": 23.01, "O": 64.6, "Sc": 12.39}, "how_its_cells_were_made": "The learned potential PET-MAD-S 1.6 cooled 6 melts of about 98 atoms (starting temperature 4200 to 4500 K) at 93 to 290 K/ps, with its pressure corrected to DFT's, to 45% of their starting temperature, and then to 300 K in a few ps. VASP, in r²SCAN+rVV10 without spin, then relaxed each glass's atoms and volume at 0 K. Springs kept the hot anions from pairing. So fast a quench leaves more disorder than a real glass has, and the composition may really crystallise or unmix.", "cell": "Number 4 of 6. One cell's values scatter about the glass's.", "atoms_in_the_cell": {"Hf": 22, "O": 62, "Sc": 12}, "structure": {"method": "A learned potential's quench, last relaxed in r²SCAN+rVV10 by our DFT code.", "cubic_cell_side_angstrom": 10.657, "positions_angstrom": {"Hf": [[4.32, 9.08, 0.62], [9.42, 8.46, 3.64], [9.34, 5.86, 9.33], [1.42, 8.8, 5.47], [3.38, 3.49, 5.07], [0.98, 2.72, 7.17], [4.55, 9.27, 7.75], [9.93, 3.98, 2.67], [9.75, 8.63, 0.07], [3.78, 6.85, 2.89], [7.1, 3.49, 0.59], [4.93, 1.31, 1.82], [6.27, 1.27, 6.88], [3.77, 0.37, 4.99], [3.8, 3.41, 9.55], [7.28, 5.52, 3.97], [0.6, 1.23, 4.12], [0.07, 5.69, 6.05], [7.8, 7.7, 7.24], [8.74, 0.97, 1.9], [5.31, 6.13, 9.29], [7.16, 10.36, 9.57]], "O": [[0.45, 4.76, 9.44], [9.49, 4.88, 4.49], [7.64, 0.93, 5.4], [7.99, 4.6, 2.18], [6.49, 8.92, 8.11], [9.56, 6.59, 7.4], [8.25, 10.07, 3.09], [3.04, 5.13, 3.94], [0.61, 4.82, 1.44], [6.94, 1.94, 2.06], [4.72, 2.02, 5.83], [2.15, 1.8, 5.52], [0.09, 7.32, 4.73], [4.57, 7.2, 7.53], [5.14, 0.13, 3.52], [5.68, 7.79, 10.38], [6.95, 3.84, 4.96], [0.43, 9.55, 7.15], [0.76, 9.76, 10.36], [2.99, 9.78, 6.49], [5.23, 8.17, 2.2], [8.81, 8.74, 8.87], [5.78, 10.5, 0.51], [10.65, 2.04, 8.83], [10.5, 8.54, 1.99], [9.5, 2.71, 1.06], [9.33, 2.17, 3.63], [7.39, 2.94, 7.21], [10.3, 1.57, 6.01], [3.33, 8.98, 9.35], [8.23, 8.9, 5.62], [4.52, 4.74, 6.11], [6.13, 5.29, 0.3], [5.36, 0.45, 8.49], [2.69, 8.16, 1.55], [3.77, 2.5, 3.22], [2.35, 3.12, 0.35], [3.33, 0.15, 1.25], [2.13, 10.34, 3.92], [7.06, 6.4, 5.79], [0.17, 0.64, 2.2], [8.55, 10.21, 0.43], [7.97, 7.26, 3.07], [1.05, 3.14, 3.46], [2.7, 2.6, 8.17], [5.07, 2.81, 0.44], [7.48, 1.76, 10.08], [0.42, 7.25, 9.79], [10.46, 9.97, 4.71], [1.76, 4.47, 6.2], [3.11, 7.7, 4.67], [8.63, 6.89, 0.26], [1.58, 7.16, 6.87], [8.48, 4.14, 9.8], [5.42, 4.14, 8.6], [5.6, 5.86, 3.04], [3.19, 5.63, 1.41], [9.93, 3.94, 6.93], [3.35, 5.41, 9.47], [5.43, 10.13, 5.98], [7.19, 6.09, 8.39], [8.1, 0.55, 7.92]], "Sc": [[8.65, 2.9, 5.44], [8.68, 2.46, 8.66], [6.72, 6.9, 1.37], [1.73, 5.9, 0.01], [1.53, 9.89, 1.65], [9.4, 10.43, 6.5], [6.8, 10.05, 4.43], [3.3, 6.34, 6.18], [6.38, 4.69, 6.82], [2.52, 3.93, 2.24], [0.44, 3.09, 10.5], [1.37, 8.77, 8.73]]}}, "density": {"method": "The volume that VASP's r²SCAN+rVV10 gave after the learned potential's quench.", "known_error": "It was 4% from the measured density (root mean square) in 45 oxide glasses and dense films.", "g_per_cm3": 7.49}, "thermal_conductivity": {"method": "Calculated by the harmonic theory of Allen and Feldman, in r²SCAN+rVV10 without spin, by our plane-wave PAW DFT code. That relaxed the cell's atoms again at its volume, to 0.003 eV/Å, and found its force constants by perturbation theory, at 500 eV and Γ. They were interpolated to 4×4×4 wavevectors, with the long-ranged forces of the Born charges. A mode's diffusivity sums its couplings to the others by the heat flux, and we gave that sum's delta function a Gaussian's standard deviation of 1.2 meV, which is four spacings of the lower half of the modes. The modes have Bose–Einstein statistics, and the structure is frozen at every temperature. Anharmonicity, the long free paths of sound waves, any electrons' heat and a film's interfaces are left out.", "known_error": "It usually reads low, and it failed its check on films. For about 55 bulk oxide glasses at room temperature, it gave a median 0.8 of the measured value, and 0.65 to 1.1 for eight in ten. About a quarter of those were measured as diffusivities, which we multiplied by our own heat capacities. For 19 oxide and nitride films the median was 0.8 too, but that range was 0.5 to 1.6, and it predicted the changes between one laboratory's films no better than assuming none. In–Zn and In–Ga–Zn oxides read 0.45 to 0.75, and no oxide of Hf or Zr could be checked. Other temperatures are nearly unchecked, and the cold values can be much lower still, as Si₃N₄'s was at 100 K.", "at_300_k_w_per_m_k": 0.815, "along_x_y_and_z_at_300_k_w_per_m_k": [0.846, 0.809, 0.789], "by_temperature_w_per_m_k": {"100 K": 0.389, "150 K": 0.548, "200 K": 0.668, "250 K": 0.754, "300 K": 0.815, "400 K": 0.89, "500 K": 0.931, "600 K": 0.955}}, "dielectric_response": {"method": "Perturbation theory in r²SCAN+rVV10 by our DFT code, on a shifted 2×2×2 mesh, with the ions' part from the harmonic modes at Γ. One soft mode can dominate that part in a cell.", "known_error": "These weren't themselves checked against measurements. In 356 oxide cells both constants were a median 2% above those of a method in VASP, whose static constant erred by about 25% against measured oxides. That one was 1.6 to 1.8 times too high for five of nine films with much La or Zr, and only 0.4 to 0.6 of the four highest measured constants, those of Nb₂O₅, SrTa₂O₆, LaLuO₃ and a bismuth borate.", "electronic_dielectric_constant": 4.23, "static_dielectric_constant": 18.5, "mean_born_charges_e": {"Hf": 4.99, "O": -2.5, "Sc": 3.76}}, "notes_on_the_results": {"remarks": ["1 of the 6 melts showed Bragg peaks at first, and ended amorphous only when cooled again, faster."]}, "run_times": ["r²SCAN+rVV10 relaxation, perturbation theory with a field and Allen–Feldman sums in our DFT code (96 atoms): 741 s on 16 vCPUs (AMD EPYC)."]}